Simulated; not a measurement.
{"material": "Sc₅Si₃ on diamond(111)", "family": "contacts to diamond", "design": {"semiconductor": "diamond", "face": "(111)", "contact": "Sc5Si3", "termination": null}, "name": "Sc₅Si₃ on diamond(111)", "semiconductor": "diamond", "semiconductor_face": "(111)", "contact": "Sc5Si3", "contact_structure": "Mn₅Si₃ type", "contact_space_group": "P6_3/mcm", "spin": "none, so any magnetic order is left out", "terminating_element": null, "segregated_element": null, "method": "Periodic cells of alternating semiconductor and contact, each with two interfaces and its own orientation of the contact, which takes the strain. The learned potential PET-MAD chose each cell's endings and arrangement. Our DFT code then relaxed all but the semiconductor's middle in r²SCAN (PAW, 480 eV). A barrier joins r²SCAN's Fermi level to the bulk's HSE06 band edges through the electrostatic potential in that middle, with spin–orbit coupling in the valence edge. It and the interface energy are means of the cell's two interfaces. The interface energy is against the bulk semiconductor and the strained contact, whose strain energy is the learned potential's, at the chemical potentials given, which are in the middle of any range that is left free, and against the pure element for any added atoms. That with no reservoir has each cell at the potentials that favour it least, of those that the two crystals allow. A relaxation has settled once its forces are under 0.12 eV/Å and the next step promises under 0.03 eV, or once they are under 0.35 eV/Å and two steps have gained under 0.03 eV.", "check_against_measurements": {"summary": "This method failed its comparison with measurements on such contacts. Against published hole barriers of 38 contacts on bare or terminated diamond, it was 0.62 eV off (root mean square), and 0.31 eV too high on average. The difference between two contacts or terminations was 0.66 eV off, which ties with the 0.67 eV of predicting none. Compounds and interface energies are unchecked. That comparison came before terminated faces were made to keep their order, and a rerun of most of those cases was no better. The calculated gap is 5.30 eV, against a measured 5.47 (as quoted by Baumann and Nemanich, Journal of Applied Physics 83, 2072, 1998). So these values are this method's, and aren't known to be a real contact's.", "properties": {}}, "notes": ["with one cell, the barrier is that of the arrangement found, and another search could give a different one", "every interface is clean and at 0 K; the search lets the outer 3 to 4 Å of each crystal mix, which for a reactive metal can take up most or all of the contact, as that may be only 11 Å thick", "the search is short and can miss the lowest arrangement, and the barriers have no image lowering or band bending", "the k-mesh is shifted to leave out the zone's centre, so states at a band's very edge aren't sampled; a negative barrier means that the Fermi level lies in the band, and its size is rough", "VASP supplied the band edges' small steps from the k-mesh to the true extrema, and the spin–orbit shift"], "electron_barrier_eV": 4.15, "hole_barrier_eV": 1.15, "hse06_band_gap_eV": 5.3, "interface_energy_J_per_m2": 2.91, "interface_energy_with_no_reservoir_J_per_m2": 3.13, "values_are": "means over the cells", "cells_without_a_result": 0, "barrier_standard_error_eV": 0.14, "barrier_standard_error_is": "from the 0.14 eV by which such a contact's cells usually scatter", "chemical_potentials_against_the_elements_eV": {"C": 0.0, "Sc": -0.67, "Si": -1.11}, "cells": [{"contact_face": "(0001)", "contact_strains_percent": [-4.2, -4.2], "area_angstrom2": 49.4, "formula": "C180Sc22Si12", "electron_barrier_eV": 4.15, "hole_barrier_eV": 1.15, "interface_energy_J_per_m2": 2.91, "rough_electron_barriers_at_the_semiconductors_upper_and_lower_faces_from_the_field_in_its_middle_eV": [4.24, 4.06], "k_mesh": [4, 4, 1], "largest_force_eV_per_angstrom": 0.254, "relaxation_settled": true, "thickest_mixed_layer_angstrom": 0.0, "contact_atoms": 34, "contact_atoms_over_3.6_angstrom_from_the_semiconductors": 22, "structure_from_the_learned_potential": {"lattice_angstrom": [[7.553, 0.0, 0.0], [-3.777, 6.541, 0.0], [-1.236, 2.011, 33.367]], "species": ["Sc", "Sc", "Sc", "Si", "Si", "Si", "Sc", "Si", "Si", "Sc", "Sc", "Sc", "Sc", "C", "C", "C", "C", "C", "C", "C", "C", "C", "C", "C", "C", "C", "C", "C", "C", "C", "C", "C", "C", "C", "C", "C", "C", "C", "C", "C", "C", "C", "C", "C", "C", "C", "C", "C", "C", "C", "C", "C", "C", "C", "C", "C", "C", "C", "C", "C", "C", "C", "C", "C", "C", "C", "C", "C", "C", "C", "C", "C", "C", "C", "C", "C", "C", "C", "C", "C", "C", "C", "C", "C", "C", "C", "C", "C", "C", "C", "C", "C", "C", "C", "C", "C", "C", "C", "C", "C", "C", "C", "C", "C", "C", "C", "C", "C", "C", "C", "C", "C", "C", "C", "C", "C", "C", "C", "C", "C", "C", "C", "C", "C", "C", "C", "C", "C", "C", "C", "C", "C", "C", "C", "C", "C", "C", "C", "C", "C", "C", "C", "C", "C", "C", "C", "C", "C", "C", "C", "C", "C", "C", "C", "C", "C", "C", "C", "C", "C", "C", "C", "C", "C", "C", "C", "C", "C", "C", "C", "C", "C", "C", "C", "C", "C", "C", "C", "C", "C", "C", "C", "C", "C", "C", "C", "C", "C", "C", "C", "C", "C", "C", "Sc", "Sc", "Sc", "Sc", "Si", "Si", "Si", "Si", "Sc", "Sc", "Sc", "Sc", "Sc", "Sc", "Si", "Sc", "Si", "Sc", "Si", "Sc", "Sc"], "cartesian_positions_angstrom": [[0.843, 6.02, -15.153], [-1.816, 4.473, -14.991], [1.943, 1.11, -14.992], [4.473, 2.06, -14.77], [0.626, 3.411, -14.737], [3.583, 6.036, -14.664], [-0.921, 1.59, -13.06], [-0.452, 4.282, -12.605], [1.622, 2.377, -12.497], [2.055, 5.116, -12.464], [3.776, 0.612, -12.369], [4.344, 3.319, -12.303], [-2.55, 6.115, -12.289], [6.27, 2.198, -10.595], [-0.003, 4.355, -10.568], [1.267, 2.185, -10.56], [1.269, 6.523, -10.561], [7.494, 0.007, -10.56], [2.531, 0.007, -10.51], [-2.514, 4.403, -10.501], [3.776, 2.158, -10.501], [2.57, 4.321, -10.492], [-0.01, 2.905, -10.094], [1.275, 5.071, -10.078], [6.274, 0.742, -10.073], [1.245, 0.726, -10.059], [5.045, 2.913, -10.048], [-1.256, 5.095, -10.023], [3.786, 0.715, -10.03], [3.775, 5.098, -10.014], [2.532, 2.893, -10.006], [-0.003, 2.907, -8.496], [1.262, 5.078, -8.481], [6.285, 0.739, -8.488], [1.25, 0.724, -8.475], [5.04, 2.916, -8.47], [-1.25, 5.088, -8.462], [3.784, 0.716, -8.466], [2.514, 2.898, -8.462], [3.779, 5.1, -8.455], [-0.006, 1.456, -7.977], [0.008, 5.806, -7.959], [-1.252, 3.636, -7.961], [1.253, 3.632, -7.969], [2.514, 5.819, -7.968], [5.035, 1.457, -7.965], [-2.516, 5.818, -7.958], [3.778, 3.637, -7.962], [2.517, 1.446, -7.965], [0.001, 1.459, -6.427], [-1.254, 3.631, -6.415], [0.009, 5.812, -6.413], [1.248, 3.634, -6.424], [3.78, 3.635, -6.422], [2.513, 5.815, -6.42], [2.517, 1.448, -6.42], [5.03, 1.457, -6.42], [-2.522, 5.817, -6.416], [-0.005, 0.007, -5.907], [1.26, 2.182, -5.91], [2.513, 4.354, -5.915], [-1.26, 2.177, -5.908], [3.773, 2.182, -5.903], [-0.002, 4.36, -5.902], [1.261, 6.547, -5.902], [-2.514, 4.36, -5.906], [-1.258, 6.537, -5.909], [-0.001, -0.001, -4.367], [6.292, 2.179, -4.367], [1.26, 2.184, -4.369], [2.516, 4.36, -4.372], [5.037, 0.004, -4.365], [0.003, 4.357, -4.364], [5.036, 4.362, -4.364], [3.778, 2.178, -4.365], [-1.259, 6.541, -4.371], [5.036, 2.908, -3.85], [3.774, 5.087, -3.854], [6.297, 0.726, -3.852], [-0.002, 2.904, -3.851], [-1.255, 5.088, -3.854], [1.259, 0.728, -3.857], [2.52, 2.907, -3.852], [1.26, 5.09, -3.853], [3.775, 0.724, -3.852], [5.036, 2.907, -2.313], [3.777, 5.088, -2.313], [6.294, 0.727, -2.313], [0.0, 2.907, -2.313], [-1.259, 5.088, -2.313], [1.259, 0.727, -2.313], [2.518, 2.907, -2.313], [1.259, 5.088, -2.313], [3.777, 0.727, -2.313], [-1.259, 3.634, -1.799], [-2.518, 5.814, -1.799], [0.0, 1.454, -1.799], [1.259, 3.634, -1.799], [0.0, 5.814, -1.799], [2.518, 1.454, -1.799], [3.777, 3.634, -1.799], [2.518, 5.814, -1.799], [5.036, 1.454, -1.799], [-1.259, 3.634, -0.257], [-2.518, 5.814, -0.257], [0.0, 1.454, -0.257], [1.259, 3.634, -0.257], [0.0, 5.814, -0.257], [2.518, 1.454, -0.257], [3.777, 3.634, -0.257], [2.518, 5.814, -0.257], [5.036, 1.454, -0.257], [0.0, 4.361, 0.257], [-1.259, 6.541, 0.257], [1.259, 2.18, 0.257], [2.518, 4.361, 0.257], [1.259, 6.541, 0.257], [3.777, 2.18, 0.257], [5.036, 4.361, 0.257], [0.0, 0.0, 0.257], [-1.259, 2.18, 0.257], [0.0, 4.361, 1.799], [-1.259, 6.541, 1.799], [1.259, 2.18, 1.799], [2.518, 4.361, 1.799], [1.259, 6.541, 1.799], [3.777, 2.18, 1.799], [5.036, 4.361, 1.799], [0.0, 0.0, 1.799], [-1.259, 2.18, 1.799], [1.259, 5.088, 2.313], [3.777, 0.727, 2.313], [2.518, 2.907, 2.313], [3.777, 5.088, 2.313], [6.294, 0.727, 2.313], [5.036, 2.907, 2.313], [-1.259, 5.088, 2.313], [1.259, 0.727, 2.313], [0.0, 2.907, 2.313], [1.264, 5.084, 3.851], [3.78, 0.728, 3.847], [2.518, 2.909, 3.853], [3.778, 5.085, 3.857], [6.292, 0.725, 3.851], [5.036, 2.906, 3.856], [-1.261, 5.081, 3.852], [1.259, 0.724, 3.852], [-0.004, 2.909, 3.856], [-0.0, 1.452, 4.359], [2.519, 5.814, 4.366], [2.52, 1.454, 4.356], [1.258, 3.632, 4.37], [3.776, 3.631, 4.369], [5.036, 1.454, 4.366], [0.002, 5.814, 4.354], [-1.261, 3.631, 4.376], [-2.515, 5.813, 4.365], [0.003, 1.445, 5.904], [2.517, 1.453, 5.901], [2.514, 5.81, 5.908], [5.034, 1.45, 5.908], [0.005, 5.812, 5.896], [1.254, 3.64, 5.919], [-2.521, 5.814, 5.907], [3.774, 3.63, 5.919], [-1.266, 3.629, 5.924], [1.261, 6.539, 6.408], [2.52, -0.004, 6.398], [3.773, 2.179, 6.418], [-0.011, 4.37, 6.418], [-1.256, 2.165, 6.41], [1.26, 2.182, 6.405], [-0.001, -0.009, 6.412], [5.026, 4.362, 6.418], [2.519, 4.358, 6.426], [2.511, -0.002, 7.946], [1.26, 6.529, 7.978], [1.255, 2.184, 7.976], [6.28, 2.172, 7.989], [3.782, 6.516, 7.988], [-0.013, 4.374, 8.003], [3.789, 2.172, 8.005], [5.026, 4.354, 8.018], [2.506, 4.367, 8.026], [-0.011, 2.937, 8.41], [3.795, 0.72, 8.437], [1.271, 0.719, 8.45], [6.284, 0.686, 8.477], [1.237, 5.088, 8.475], [5.04, 2.887, 8.488], [-1.284, 5.09, 8.491], [2.518, 2.902, 8.502], [3.768, 5.075, 8.525], [-0.036, 1.645, 10.03], [2.699, 0.118, 10.197], [2.105, 5.675, 10.461], [5.056, 3.98, 10.478], [2.45, 2.887, 10.517], [6.144, 1.534, 12.372], [-0.636, 5.446, 12.56], [3.189, 4.199, 12.653], [0.743, 3.137, 12.724], [-3.057, 6.505, 12.792], [3.481, 1.568, 12.774], [1.618, 5.941, 14.002], [-2.077, 3.645, 14.006], [-1.229, 6.489, 15.491], [0.16, 4.142, 15.583], [2.561, 3.111, 15.511], [3.907, 5.454, 15.485], [-0.154, 1.523, 15.579], [4.648, 1.517, 15.592], [1.665, 5.873, 17.182], [-2.1, 3.724, 17.06]]}, "structure_relaxed_in_r2scan": {"lattice_angstrom": [[7.553, 0.0, 0.0], [-3.777, 6.541, 0.0], [-1.192, 2.204, 33.383]], "species": ["Sc", "Sc", "Sc", "Si", "Si", "Si", "Sc", "Si", "Si", "Sc", "Sc", "Sc", "Sc", "C", "C", "C", "C", "C", "C", "C", "C", "C", "C", "C", "C", "C", "C", "C", "C", "C", "C", "C", "C", "C", "C", "C", "C", "C", "C", "C", "C", "C", "C", "C", "C", "C", "C", "C", "C", "C", "C", "C", "C", "C", "C", "C", "C", "C", "C", "C", "C", "C", "C", "C", "C", "C", "C", "C", "C", "C", "C", "C", "C", "C", "C", "C", "C", "C", "C", "C", "C", "C", "C", "C", "C", "C", "C", "C", "C", "C", "C", "C", "C", "C", "C", "C", "C", "C", "C", "C", "C", "C", "C", "C", "C", "C", "C", "C", "C", "C", "C", "C", "C", "C", "C", "C", "C", "C", "C", "C", "C", "C", "C", "C", "C", "C", "C", "C", "C", "C", "C", "C", "C", "C", "C", "C", "C", "C", "C", "C", "C", "C", "C", "C", "C", "C", "C", "C", "C", "C", "C", "C", "C", "C", "C", "C", "C", "C", "C", "C", "C", "C", "C", "C", "C", "C", "C", "C", "C", "C", "C", "C", "C", "C", "C", "C", "C", "C", "C", "C", "C", "C", "C", "C", "C", "C", "C", "C", "C", "C", "C", "C", "C", "Sc", "Sc", "Sc", "Sc", "Si", "Si", "Si", "Si", "Sc", "Sc", "Sc", "Sc", "Sc", "Sc", "Si", "Sc", "Si", "Sc", "Si", "Sc", "Sc"], "cartesian_positions_angstrom": [[0.802, 5.962, -15.108], [-1.818, 4.383, -15.058], [1.918, 1.051, -14.967], [4.442, 2.022, -14.802], [0.625, 3.341, -14.712], [3.568, 5.939, -14.664], [-0.97, 1.555, -13.088], [-0.427, 4.264, -12.654], [1.557, 2.355, -12.503], [2.055, 5.118, -12.473], [3.767, 0.64, -12.357], [4.321, 3.325, -12.288], [-2.561, 6.062, -12.249], [6.266, 2.189, -10.581], [-0.01, 4.357, -10.553], [1.264, 2.187, -10.537], [1.282, 6.524, -10.555], [7.501, 0.014, -10.532], [2.528, 0.0, -10.506], [-2.52, 4.401, -10.496], [3.769, 2.151, -10.493], [2.569, 4.324, -10.489], [-0.012, 2.906, -10.09], [1.268, 5.072, -10.07], [6.276, 0.741, -10.062], [1.25, 0.736, -10.054], [5.039, 2.907, -10.045], [-1.256, 5.093, -10.029], [3.787, 0.708, -10.035], [3.775, 5.1, -9.997], [2.524, 2.893, -10.01], [-0.004, 2.907, -8.495], [1.267, 5.083, -8.48], [6.289, 0.737, -8.485], [1.253, 0.726, -8.475], [5.033, 2.915, -8.471], [-1.252, 5.089, -8.465], [3.784, 0.718, -8.469], [2.519, 2.9, -8.463], [3.777, 5.099, -8.448], [-0.005, 1.456, -7.978], [0.007, 5.81, -7.968], [-1.256, 3.636, -7.977], [1.257, 3.631, -7.98], [2.516, 5.824, -7.969], [5.036, 1.455, -7.971], [-2.517, 5.819, -7.962], [3.776, 3.636, -7.962], [2.521, 1.449, -7.966], [0.002, 1.457, -6.427], [-1.258, 3.631, -6.428], [0.006, 5.814, -6.419], [1.255, 3.634, -6.431], [3.782, 3.636, -6.421], [2.518, 5.817, -6.423], [2.519, 1.448, -6.419], [5.035, 1.459, -6.421], [-2.517, 5.818, -6.421], [-0.0, 0.004, -5.912], [1.26, 2.183, -5.911], [2.517, 4.36, -5.919], [-1.257, 2.181, -5.908], [3.776, 2.184, -5.906], [-0.001, 4.359, -5.911], [1.262, 6.544, -5.91], [-2.513, 4.364, -5.912], [-1.258, 6.538, -5.909], [-0.001, -0.0, -4.368], [6.292, 2.179, -4.364], [1.26, 2.184, -4.366], [2.515, 4.361, -4.375], [5.038, 0.004, -4.367], [0.002, 4.36, -4.368], [5.036, 4.364, -4.37], [3.778, 2.18, -4.363], [-1.258, 6.54, -4.366], [5.036, 2.912, -3.854], [3.774, 5.086, -3.856], [6.296, 0.727, -3.852], [-0.002, 2.906, -3.855], [-1.257, 5.087, -3.854], [1.258, 0.729, -3.857], [2.52, 2.91, -3.854], [1.26, 5.09, -3.856], [3.777, 0.725, -3.854], [5.036, 2.907, -2.313], [3.777, 5.088, -2.313], [6.294, 0.727, -2.313], [0.0, 2.907, -2.313], [-1.259, 5.088, -2.313], [1.259, 0.727, -2.313], [2.518, 2.907, -2.313], [1.259, 5.088, -2.313], [3.777, 0.727, -2.313], [-1.259, 3.634, -1.799], [-2.518, 5.814, -1.799], [0.0, 1.454, -1.799], [1.259, 3.634, -1.799], [0.0, 5.814, -1.799], [2.518, 1.454, -1.799], [3.777, 3.634, -1.799], [2.518, 5.814, -1.799], [5.036, 1.454, -1.799], [-1.259, 3.634, -0.257], [-2.518, 5.814, -0.257], [0.0, 1.454, -0.257], [1.259, 3.634, -0.257], [0.0, 5.814, -0.257], [2.518, 1.454, -0.257], [3.777, 3.634, -0.257], [2.518, 5.814, -0.257], [5.036, 1.454, -0.257], [0.0, 4.361, 0.257], [-1.259, 6.541, 0.257], [1.259, 2.18, 0.257], [2.518, 4.361, 0.257], [1.259, 6.541, 0.257], [3.777, 2.18, 0.257], [5.036, 4.361, 0.257], [0.0, 0.0, 0.257], [-1.259, 2.18, 0.257], [0.0, 4.361, 1.799], [-1.259, 6.541, 1.799], [1.259, 2.18, 1.799], [2.518, 4.361, 1.799], [1.259, 6.541, 1.799], [3.777, 2.18, 1.799], [5.036, 4.361, 1.799], [0.0, 0.0, 1.799], [-1.259, 2.18, 1.799], [1.259, 5.088, 2.313], [3.777, 0.727, 2.313], [2.518, 2.907, 2.313], [3.777, 5.088, 2.313], [6.294, 0.727, 2.313], [5.036, 2.907, 2.313], [-1.259, 5.088, 2.313], [1.259, 0.727, 2.313], [0.0, 2.907, 2.313], [1.258, 5.084, 3.856], [3.776, 0.724, 3.854], [2.516, 2.906, 3.858], [3.774, 5.08, 3.855], [6.292, 0.723, 3.855], [5.036, 2.905, 3.858], [-1.26, 5.083, 3.854], [1.26, 0.724, 3.857], [-0.003, 2.904, 3.857], [-0.0, 1.449, 4.364], [2.519, 5.809, 4.366], [2.518, 1.453, 4.372], [1.255, 3.632, 4.373], [3.776, 3.63, 4.374], [5.033, 1.452, 4.37], [-0.003, 5.812, 4.364], [-1.261, 3.633, 4.373], [-2.518, 5.808, 4.36], [0.002, 1.441, 5.91], [2.515, 1.452, 5.92], [2.52, 5.803, 5.914], [5.034, 1.449, 5.917], [0.004, 5.808, 5.908], [1.253, 3.635, 5.922], [-2.522, 5.808, 5.909], [3.774, 3.627, 5.926], [-1.261, 3.63, 5.924], [1.268, 6.534, 6.406], [2.518, -0.007, 6.404], [3.774, 2.179, 6.433], [-0.008, 4.366, 6.425], [-1.256, 2.166, 6.413], [1.254, 2.182, 6.41], [-0.0, -0.013, 6.419], [5.028, 4.357, 6.424], [2.515, 4.352, 6.426], [2.518, -0.005, 7.956], [1.26, 6.533, 7.973], [1.258, 2.188, 7.976], [6.285, 2.182, 7.979], [3.776, 6.518, 7.996], [-0.015, 4.379, 8.009], [3.787, 2.171, 8.023], [5.028, 4.353, 8.013], [2.504, 4.348, 8.018], [-0.013, 2.948, 8.397], [3.808, 0.718, 8.439], [1.262, 0.723, 8.444], [6.291, 0.704, 8.476], [1.234, 5.085, 8.464], [5.046, 2.887, 8.489], [-1.277, 5.089, 8.503], [2.512, 2.895, 8.495], [3.762, 5.07, 8.496], [-0.02, 1.705, 10.028], [2.695, 0.181, 10.171], [2.113, 5.781, 10.34], [5.072, 4.055, 10.406], [2.477, 2.931, 10.61], [6.173, 1.688, 12.397], [-0.608, 5.582, 12.562], [3.181, 4.31, 12.575], [0.741, 3.276, 12.774], [-3.052, 6.62, 12.759], [3.52, 1.682, 12.804], [1.652, 6.076, 14.002], [-2.091, 3.786, 14.013], [-1.209, 6.623, 15.468], [0.166, 4.286, 15.562], [2.585, 3.267, 15.579], [3.929, 5.599, 15.502], [-0.155, 1.662, 15.59], [4.667, 1.66, 15.591], [1.644, 6.028, 17.148], [-2.076, 3.873, 17.037]]}}], "notes_on_the_results": {"notes": ["the search could add or remove atoms at the chemical potentials given, as if from a reservoir, and the interface energy includes what that gained; had the two crystals been their only source, with pure elements left over, the same cells would give 3.13 J/m², or less if those elements reacted in turn"]}, "run_times": ["structure search with the learned potential PET-MAD (214 atoms): 1,387 s on 16 vCPUs (AMD EPYC).", "r²SCAN relaxation in our DFT code (214 atoms): 299 s on 16 vCPUs (AMD EPYC).", "r²SCAN single point in our DFT code (214 atoms): 413 s on 16 vCPUs (AMD EPYC)."]}